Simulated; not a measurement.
{"formula": "Hf6SnBi", "space_group": "Pm-3", "property": "orbital make-up of the electronic states", "method": {"name": "r²SCAN, with Löwdin's projections of the states", "program": "our DFT code", "known_error": "In our tests on 61 crystals, our DFT code and VASP agreed within 0.05 eV on a centre and 1 point on a share nine times in ten, but another choice of orbitals often changes a share by 10 to 60% of itself, and typically moves a centre by 0.1 eV, or by 0.3 for an early metal's d and 0.7 for a metal's p."}, "notes": ["Our DFT code projects the states on free atoms' orbitals, made orthogonal by Löwdin's method, and our own script averages over energy, so counts and shares are approximate.", "A shell's centre is the mean energy of the middle 80% of its filled states, over all its element's atoms, and its marks are the means around their 10% and 90% points. Its count includes its share of the bonds, so a formally empty shell has one too.", "Energies are from the Fermi level, and states are counted down to −17 eV. A shell may have gaps between its marks, so its centre is a mean and needn't be a level. Weight in a distant band can pull a mark far out, and the centre too.", "Densities of states are of both spins, and are converged to about 5%, except beside narrow peaks and in dips. Those at the Fermi level are averaged over about 0.1 eV, so beside a steep edge they take in its tail.", "The rest of the states lies in shells that aren't named, such as most elements' outer s, or in no orbital, as between the atoms. Most metals' empty p shells aren't projected on, so their neighbours' counts and shares take in part of that weight.", "These states are calculated without spin–orbit coupling, which would split Bi 6p, Hf 5d and Sn 5p."], "structure": {"cell": {"a": 5.598}, "sites": [["Hf", "6f", 0.2476, 0, 0.5], ["Sn", "1a", 0, 0, 0], ["Bi", "1b", 0.5, 0.5, 0.5]], "relaxed_in": "r²SCAN", "starting_structure": "a calculated one from the Alexandria database"}, "values": {"filled_shells": {"Hf 5d": {"electrons_per_atom": 3.1, "centre_eV": -1.71, "lower_mark_eV": -4.8, "upper_mark_eV": -0.3}, "Sn 5s": {"electrons_per_atom": 1.2, "centre_eV": -8.41, "lower_mark_eV": -8.9, "upper_mark_eV": -5.3}, "Sn 5p": {"electrons_per_atom": 3.0, "centre_eV": -3.26, "lower_mark_eV": -5.4, "upper_mark_eV": -1.2}, "Bi 6s": {"electrons_per_atom": 1.5, "centre_eV": -12.19, "lower_mark_eV": -12.5, "upper_mark_eV": -9.2}, "Bi 6p": {"electrons_per_atom": 3.5, "centre_eV": -4.1, "lower_mark_eV": -5.6, "upper_mark_eV": -1.7}}, "states_at_the_fermi_level_per_eV_per_atom": 1.2, "mean_states_per_eV_per_atom_in_ranges_from_the_fermi_level": {"−1.5 to 0 eV": 0.92, "−0.3 to 0 eV": 1.06, "0 to 0.3 eV": 1.24, "0 to 1.5 eV": 0.71}, "shares_at_the_fermi_level_percent": {"Hf 5d": 86, "Sn 5p": 2, "Bi 6p": 2, "the rest": 10}, "states_at_the_fermi_level_per_eV_per_atom_of_its_element": {"Hf 5d": 1.37, "Sn 5s": 0.023, "Sn 5p": 0.22, "Bi 6s": 0.025, "Bi 6p": 0.17}}, "ground_state": {"method": "r²SCAN", "program": "our DFT code", "energy_above_hull_meV_per_atom": 75, "magnetic_order": "none"}, "notes_on_the_results": {"notes": ["Within 1.5 eV of the Fermi level the density of states, per eV and atom and averaged over about 0.1 eV, is highest (1.24) at +0.05 eV. It stays above half of that from −0.42 to +0.68 eV. Within 1.5 eV of the Fermi level it is lowest (0.28) at +1.15 eV.", "The remaining notes are on the crystal's structure and ground state.", "The crystal's relaxation began in space group R-3 with 8 atoms in the primitive cell, and ended within 0.03 Å of the higher symmetry of space group Pm-3."]}, "run_times": {"this_property": ["Our DFT code, r²SCAN single point with density of states (8 atoms, 7×7×7 k-mesh, 12×12×12 k-mesh for the density of states): 62 s on 16 vCPUs (Intel Xeon)."]}}